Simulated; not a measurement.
{"material": "amorphous SiO₂/largely crystalline HfO₂ with an oxide layer of 50% Al and 50% Ta", "family": "dipole layers between amorphous silica and largely crystalline hafnia", "design": {"dopant": "Ta", "codopant": "Al", "share": 50}, "added_cations_1e14_per_cm2": {"Al": 3.63, "Ta": 3.63}, "method": "Learned potentials made this structure. NEP89 quenched the two films, and PET-MAD relaxed them, and then, with every mass set to 25 u, melted the middle of the stack at 5000 K, held it at 3200 K for 4.5 ps, cooled it to 1400 K in 9 ps and then to 100 K, and relaxed it. r²SCAN at 500 eV (PAW, Γ point, dipole correction) then relaxed it for up to 12 steps, towards 0.12 eV/Å. Atoms tagged 0 stayed where the potentials put them, and those tagged 2 moved as one body. The undoped stacks' and crystalline oxides' values were calculated beforehand in the DFT code, with the same PAW files. A threshold shift is the vacuum step of a blank, which is the same stack with a layer of HfO₂, less this stack's.", "check_against_measurements": "This method missed its check: for six elements, differences between mean shifts were 0.32 V off, where 0.25 was allowed and predicting no change gives 0.44. That supports a large change's direction, and not its size. The other quantities are unchecked. Measured with Al alone, in other stacks: +40 mV for each 10¹⁴/cm² (Suarez-Segovia et al., IEEE Electron Device Letters), and +0.12 V for 0.56 nm of its oxide (Zheng et al., IEEE Transactions on Electron Devices, 2022).", "limits": "There is no silicon channel, gate metal or fixed charge, and the layer was put at the interface by hand. The potentials have no explicit long-range electrostatics. PET-MAD's energies favour large dipoles more than r²SCAN's do, so it probably exaggerates differences between layers. The slab's free faces can set its gap. The melt's height is fixed by an assumed volume for each oxide, which the added thickness mostly repeats.", "note": "This is one small glass. Its step scatters from glass to glass by 0.6 to 1.2 V, depending on the layer, so only the mean of many is a prediction. A state's shares are as the DFT code divides it among the atoms, and another division would give other shares.", "zero_of_the_shifts": "The blank only adds HfO₂ to HfO₂, which should shift nothing, yet its vacuum step lies 0.26 ± 0.05 V from that of the stack with no layer, for an unknown cause. So the zero of these shifts is unsure by about that much, and those from the blank were mostly more negative than the measured ones.", "threshold_shift_of_all_cells_V": {"mean": 0.101, "standard_error": 0.066, "cells": 125, "mean_from_the_stack_with_no_layer": 0.368}, "r2SCAN": {"vacuum_step_hafnia_less_silica_eV": -2.168, "slab_gap_eV": 3.702, "highest_filled_state_shares": {"O": 0.95, "Si": 0.02, "Hf": 0.01, "Al": 0.0, "Ta": 0.01}, "lowest_empty_state_shares": {"O": 0.37, "Si": 0.0, "Hf": 0.23, "Al": 0.0, "Ta": 0.4}, "threshold_shift_V": 0.751, "largest_force_left_eV_per_angstrom": 0.112, "dopants": {"Al": {"effective_coordination_number": 3.93, "oxygen_bond_angstrom": 1.748, "share_of_its_oxygens_on_Si": 0.36, "share_of_its_oxygens_on_Hf": 0.36}, "Ta": {"effective_coordination_number": 4.9, "oxygen_bond_angstrom": 1.929, "share_of_its_oxygens_on_Si": 0.33, "share_of_its_oxygens_on_Hf": 0.48}}, "Si_O_Si_bridges": 39, "oxygens_on_one_Si": 18, "O_O_bonds": 0}, "structure_from_the_learned_potentials": {"cell_angstrom": [10.5, 10.5, 29.0], "elements": "O O O O O O Si O O O O O Si Si O O Si O O Si O O Si Si O O O Si O Si Si O O O O O Si O O O Si O O Si Si Si O Si Si Si Si Si O O Si Si O O O O O Si O O Si O O O O O O O Hf O Hf Hf O Hf Hf Hf O Hf O O O O O O O Hf Hf O Hf Hf O O O O Hf O O O Hf O O O O Hf O O O O O Hf O O O Hf Hf Hf O Hf O O O Hf Hf O O O O O O O O O O Hf Hf O O O Hf O O O Al O O Ta Al O O Ta Ta O O O O O O O O O Ta Al O Al", "tags": "110111010000111101000011111101010110011010100010111110011111100110000001211121212222122121212111212211212112111221112111122221221122122221211122111111111111111111111111", "positions_angstrom": [[8.057, 4.33, 10.773], [2.389, 0.975, 12.729], [5.738, 10.232, 6.26], [1.871, 5.56, 12.537], [9.286, 9.608, 19.288], [4.1, 0.294, 10.914], [6.43, 6.566, 7.489], [3.127, 7.121, 14.154], [1.25, 0.537, 7.374], [0.655, 1.933, 5.253], [3.642, 8.702, 6.699], [6.142, 5.999, 9.01], [4.438, 4.268, 11.465], [5.151, 6.837, 9.983], [10.037, 1.37, 9.065], [9.553, 6.47, 11.165], [0.728, 7.141, 7.89], [2.238, 1.734, 9.441], [9.621, 7.134, 5.343], [8.644, 1.46, 8.228], [10.139, 5.967, 7.647], [3.02, 0.403, 5.581], [1.544, 4.12, 11.906], [0.321, 9.789, 15.617], [5.617, 2.677, 15.553], [7.485, 1.821, 11.477], [8.25, 8.29, 12.349], [9.086, 0.632, 18.834], [0.461, 9.756, 5.148], [6.624, 8.33, 12.172], [0.999, 1.764, 8.41], [4.508, 5.822, 11.052], [2.16, 6.698, 7.237], [1.086, 7.316, 9.442], [5.584, 3.437, 10.684], [4.944, 6.432, 6.774], [1.363, 0.512, 5.757], [7.591, 2.481, 8.979], [0.362, 7.541, 13.253], [7.773, 0.113, 8.002], [3.202, 0.402, 9.545], [8.379, 9.39, 5.831], [9.106, 4.843, 13.155], [7.14, 9.61, 6.888], [4.124, 10.233, 6.638], [3.674, 7.267, 7.409], [3.995, 9.864, 13.822], [10.28, 2.947, 6.238], [1.954, 7.099, 12.986], [9.757, 7.824, 12.026], [1.443, 8.514, 10.464], [7.179, 3.002, 10.464], [6.894, 4.186, 17.819], [0.056, 8.493, 7.294], [9.87, 8.713, 5.841], [3.871, 0.439, 12.548], [0.007, 8.939, 11.104], [2.4, 8.015, 11.697], [2.948, 3.674, 11.191], [6.564, 5.148, 14.637], [0.369, 0.029, 14.193], [9.252, 5.818, 6.291], [8.962, 2.128, 6.776], [0.202, 4.173, 11.006], [9.334, 4.914, 11.556], [9.746, 4.379, 5.647], [3.961, 7.389, 9.004], [6.796, 8.162, 7.552], [7.65, 5.815, 6.696], [4.055, 0.388, 8.132], [0.745, 3.134, 7.553], [2.172, 9.66, 9.625], [5.129, 6.715, 22.322], [3.221, 2.543, 18.008], [7.089, 1.34, 16.001], [8.539, 5.347, 18.11], [5.128, 2.831, 23.795], [6.76, 8.005, 19.606], [3.378, 4.127, 23.425], [2.008, 0.562, 18.297], [1.629, 2.832, 23.798], [6.88, 9.378, 23.423], [10.379, 0.348, 22.037], [6.878, 2.877, 21.841], [3.521, 10.166, 19.618], [5.131, 8.083, 23.793], [5.128, 0.024, 23.847], [7.7, 1.253, 14.218], [3.376, 2.876, 21.84], [10.435, 3.15, 19.722], [3.378, 9.378, 23.423], [8.233, 7.212, 14.791], [6.876, 4.127, 23.425], [7.601, 8.345, 16.111], [5.093, 7.034, 20.225], [1.233, 5.348, 15.98], [3.378, 0.349, 22.033], [6.229, 10.013, 15.951], [8.626, 6.714, 22.323], [10.382, 8.128, 21.837], [1.802, 1.737, 20.176], [6.768, 9.994, 19.461], [10.379, 9.375, 23.424], [4.268, 5.001, 15.933], [3.38, 5.6, 22.036], [0.048, 1.356, 18.637], [9.354, 9.338, 16.131], [1.628, 6.713, 22.321], [3.838, 0.032, 17.109], [8.492, 1.616, 20.049], [5.098, 8.661, 18.357], [8.629, 8.082, 23.794], [8.628, 0.024, 23.852], [6.746, 3.013, 19.621], [1.504, 4.351, 19.874], [2.964, 6.991, 17.815], [10.379, 2.875, 21.843], [4.314, 9.24, 15.607], [10.435, 8.04, 19.71], [3.133, 3.327, 19.878], [1.312, 8.435, 15.764], [5.13, 1.464, 22.322], [3.38, 8.127, 21.838], [1.628, 5.273, 23.848], [5.128, 5.273, 23.85], [4.863, 3.634, 17.211], [1.628, 1.464, 22.325], [8.63, 2.833, 23.798], [8.606, 6.968, 20.098], [8.945, 4.968, 16.054], [8.625, 5.273, 23.851], [6.877, 5.6, 22.035], [1.668, 7.088, 20.26], [6.882, 8.128, 21.837], [1.628, 8.082, 23.792], [6.881, 0.352, 22.035], [1.629, 0.023, 23.85], [3.356, 8.081, 19.568], [10.377, 4.127, 23.427], [8.52, 4.17, 19.819], [4.956, 4.086, 19.338], [10.352, 6.831, 17.999], [8.63, 1.465, 22.326], [10.376, 5.6, 22.037], [5.85, 7.232, 13.11], [5.963, 1.802, 17.926], [10.482, 4.11, 16.206], [6.276, 9.841, 12.538], [1.438, 9.136, 18.732], [5.009, 6.109, 14.451], [4.501, 2.836, 14.185], [5.03, 1.58, 13.02], [3.045, 2.293, 14.984], [1.379, 1.732, 14.295], [1.384, 6.924, 16.884], [8.354, 0.966, 17.459], [7.519, 7.221, 17.787], [1.234, 0.357, 16.463], [0.162, 2.612, 15.458], [10.18, 4.058, 17.945], [4.55, 4.313, 13.153], [5.451, 7.582, 15.686], [1.108, 3.142, 13.102], [6.026, 7.993, 10.69], [5.152, 0.154, 18.73], [6.807, 0.963, 12.763], [5.194, 1.579, 20.221], [8.269, 5.493, 14.506]]}, "structure_after_r2SCAN": {"cell_angstrom": [10.5, 10.5, 29.0], "elements": "O O O O O O Si O O O O O Si Si O O Si O O Si O O Si Si O O O Si O Si Si O O O O O Si O O O Si O O Si Si Si O Si Si Si Si Si O O Si Si O O O O O Si O O Si O O O O O O O Hf O Hf Hf O Hf Hf Hf O Hf O O O O O O O Hf Hf O Hf Hf O O O O Hf O O O Hf O O O O Hf O O O O O Hf O O O Hf Hf Hf O Hf O O O Hf Hf O O O O O O O O O O Hf Hf O O O Hf O O O Al O O Ta Al O O Ta Ta O O O O O O O O O Ta Al O Al", "tags": "110111010000111101000011111101010110011010100010111110011111100110000001211121212222122121212111212211212112111221112111122221221122122221211122111111111111111111111111", "positions_angstrom": [[7.956, 4.451, 10.626], [2.483, 0.768, 12.682], [5.738, 10.232, 6.26], [1.718, 5.502, 12.611], [9.131, 9.656, 19.131], [4.136, 0.261, 10.857], [6.43, 6.566, 7.489], [3.016, 7.115, 14.116], [1.25, 0.537, 7.374], [0.655, 1.933, 5.253], [3.642, 8.702, 6.699], [6.142, 5.999, 9.01], [4.371, 4.345, 11.336], [5.182, 6.888, 9.957], [10.034, 1.381, 9.072], [9.226, 6.687, 11.138], [0.728, 7.141, 7.89], [2.228, 1.716, 9.452], [9.621, 7.134, 5.343], [8.644, 1.46, 8.228], [10.139, 5.967, 7.647], [3.02, 0.403, 5.581], [1.434, 4.24, 11.649], [0.135, 9.871, 15.52], [5.465, 2.657, 15.449], [7.467, 1.984, 11.476], [8.175, 8.623, 12.377], [8.944, 0.7, 18.742], [0.461, 9.756, 5.148], [6.557, 8.479, 12.108], [0.999, 1.764, 8.41], [4.578, 5.923, 11.09], [2.16, 6.698, 7.237], [1.023, 7.311, 9.458], [5.506, 3.479, 10.575], [4.944, 6.432, 6.774], [1.363, 0.512, 5.757], [7.568, 2.483, 8.948], [0.241, 7.562, 13.186], [7.773, 0.113, 8.002], [3.197, 0.384, 9.532], [8.379, 9.39, 5.831], [9.07, 4.863, 12.992], [7.14, 9.61, 6.888], [4.124, 10.233, 6.638], [3.674, 7.267, 7.409], [4.053, 9.826, 13.902], [10.28, 2.947, 6.238], [1.824, 7.076, 12.962], [9.634, 7.99, 12.004], [1.394, 8.526, 10.45], [7.119, 3.085, 10.383], [6.762, 4.187, 17.658], [0.056, 8.493, 7.294], [9.87, 8.713, 5.841], [4.025, 0.306, 12.52], [-0.024, 9.031, 11.079], [2.32, 7.963, 11.679], [2.858, 3.939, 10.905], [6.475, 5.137, 14.349], [0.267, 0.073, 14.08], [9.252, 5.818, 6.291], [8.962, 2.128, 6.776], [0.117, 4.526, 10.762], [9.211, 5.087, 11.399], [9.746, 4.379, 5.647], [3.961, 7.389, 9.004], [6.796, 8.162, 7.552], [7.65, 5.815, 6.696], [4.055, 0.388, 8.132], [0.745, 3.134, 7.553], [2.171, 9.637, 9.614], [4.982, 6.79, 22.209], [3.083, 2.605, 17.879], [6.946, 1.324, 15.915], [8.419, 5.313, 17.886], [4.981, 2.906, 23.683], [6.627, 8.024, 19.478], [3.231, 4.202, 23.313], [1.858, 0.62, 18.201], [1.482, 2.906, 23.685], [6.733, 9.453, 23.31], [10.232, 0.423, 21.924], [6.732, 2.952, 21.728], [3.406, 10.199, 19.543], [4.984, 8.158, 23.68], [4.981, 0.098, 23.735], [7.62, 1.183, 14.164], [3.23, 2.951, 21.728], [10.323, 3.239, 19.601], [3.232, 9.452, 23.31], [8.195, 7.164, 14.707], [6.729, 4.202, 23.313], [7.48, 8.302, 15.984], [4.947, 7.101, 20.103], [1.096, 5.402, 15.832], [3.232, 0.424, 21.921], [6.114, 9.992, 15.974], [8.48, 6.788, 22.211], [10.235, 8.203, 21.724], [1.698, 1.798, 20.074], [6.593, 10.005, 19.368], [10.232, 9.45, 23.312], [4.223, 5.031, 15.765], [3.233, 5.675, 21.924], [-0.092, 1.416, 18.625], [9.147, 9.423, 15.98], [1.481, 6.788, 22.208], [3.655, 0.084, 17.029], [8.307, 1.647, 19.96], [4.934, 8.698, 18.169], [8.482, 8.157, 23.682], [8.481, 0.099, 23.74], [6.614, 3.056, 19.494], [1.403, 4.411, 19.754], [2.82, 7.107, 17.644], [10.233, 2.95, 21.731], [4.22, 9.161, 15.677], [10.28, 8.088, 19.592], [3.025, 3.368, 19.752], [1.108, 8.501, 15.652], [4.983, 1.539, 22.21], [3.233, 8.201, 21.726], [1.481, 5.348, 23.736], [4.981, 5.348, 23.737], [4.745, 3.669, 17.075], [1.482, 1.538, 22.212], [8.483, 2.907, 23.685], [8.461, 7.065, 20.032], [8.822, 4.871, 15.874], [8.478, 5.348, 23.739], [6.73, 5.674, 21.923], [1.52, 7.131, 20.144], [6.735, 8.203, 21.725], [1.481, 8.156, 23.679], [6.734, 0.426, 21.922], [1.483, 0.098, 23.738], [3.195, 8.135, 19.445], [10.231, 4.202, 23.314], [8.408, 4.223, 19.643], [4.843, 4.135, 19.222], [10.211, 6.867, 17.878], [8.484, 1.54, 22.214], [10.229, 5.674, 21.925], [5.802, 7.401, 13.064], [5.814, 1.831, 17.826], [10.411, 4.093, 16.023], [6.038, 9.989, 12.371], [1.315, 9.192, 18.683], [4.934, 6.141, 14.284], [4.383, 2.873, 14.057], [4.998, 1.615, 12.966], [2.849, 2.428, 14.716], [1.289, 1.759, 13.895], [1.221, 6.975, 16.736], [8.238, 1.099, 17.372], [7.413, 7.203, 17.673], [0.938, 0.379, 16.494], [0.16, 2.694, 15.116], [10.103, 4.044, 17.77], [4.406, 4.319, 13.012], [5.406, 7.519, 15.605], [0.988, 2.952, 12.507], [6.071, 8.063, 10.614], [5.0, 0.194, 18.622], [6.75, 1.063, 12.683], [5.041, 1.645, 20.107], [8.188, 5.466, 14.334]]}, "run_times": ["melt and quench of 2 cells with the learned potential PET-MAD, 64 runs (168 atoms): 2,241 to 5,120 s each on 4 vCPUs (AMD EPYC, Intel Xeon).", "r²SCAN relaxation, 128 runs (168 atoms): 85 to 1,260 s each on 16 vCPUs (AMD EPYC, Intel Xeon).", "HSE06 single point, 3 runs (168 atoms): 426 to 1,190 s each on 16 vCPUs (AMD EPYC, Intel Xeon)."]}